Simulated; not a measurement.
{"formula": "KGaSi3O8", "space_group": "P-1", "property": "refractive index and optical absorption", "method": {"name": "r²SCAN by independent particles, moved to HSE06's gap, without excitons, local fields, phonons or spin–orbit coupling", "program": "dft", "known_error": "In our tests on 54 crystals with direct gaps over 1.2 eV, it missed the refractive index measured below the gap by 3% on average, while Abbe numbers were about a quarter too high, and absorption near the edge was often only half the measured."}, "notes": ["The onsets share the error of HSE06's gap. In our tests on 19 crystals other than halides to which it gave over 6 eV, HSE06 missed the measured gap, mostly an edge of absorption, by 0.65 eV on average, and was usually too narrow.", "The remaining notes are on the crystal's structure and ground state.", "The gap in r²SCAN is typically 20 to 30% too narrow, by our tests."], "structure": {"cell": {"a": 7.299, "b": 7.658, "c": 8.026, "alpha": 113.03, "beta": 104.66, "gamma": 103.25}, "sites": [["K", "2i", 0.1384, 0.2907, 0.271], ["Ga", "2i", 0.2123, 0.8249, 0.2003], ["Si", "2i", 0.24, 0.1903, 0.8273], ["Si", "2i", 0.3338, 0.5933, 0.8318], ["Si", "2i", 0.355, 0.8167, 0.5892], ["O", "2i", 0.0289, 0.1353, 0.8554], ["O", "2i", 0.2052, 0.6747, 0.9571], ["O", "2i", 0.253, 0.7043, 0.3536], ["O", "2i", 0.2548, 0.9819, 0.6821], ["O", "2i", 0.2666, 0.3464, 0.7365], ["O", "2i", 0.2853, 0.6322, 0.6428], ["O", "2i", 0.4012, 0.0834, 0.3211], ["O", "2i", 0.4215, 0.2984, 0.0434]], "relaxed_in": "r²SCAN", "starting_structure": "a guess, made by putting other elements into another crystal's structure, and relaxing or resizing it with learned potentials"}, "values": {"refractive_index_at_long_wavelengths": 1.53, "electronic_permittivity": 2.33, "refractive_index_at_589_nm": 1.54, "birefringence_at_long_wavelengths": 0.007, "birefringence_at_589_nm": 0.008, "abbe_number": 77, "onset_of_direct_absorption_at_1_per_μm_eV": 7.02, "onset_above_band_gap_eV": 0.51, "onset_of_direct_absorption_at_10_per_μm_eV": 8.17, "direct_absorption_at_589_nm_per_μm": 0, "efficiency_of_an_ideal_solar_cell_0.5_μm_thick_by_direct_absorption_percent": 0.0}, "measured": ["Measured on KGaSi3O8 (phase not stated): refractive index 1.533 (at 589 nm, least principal value).", "Measured on KGaSi3O8 (phase not stated): refractive index 1.539 (at 589 nm, greatest principal value)."], "ground_state": {"method": "r²SCAN", "program": "dft", "energy_above_hull_meV_per_atom": 0, "magnetic_order": "none"}, "notes_on_the_results": {"notes": ["Every transition is moved up by 1.19 eV, which makes the least direct gap 6.56 eV, as in HSE06. The band gap in HSE06 is 6.51 eV, and without phonons nothing is absorbed between the two.", "The transition across r²SCAN's least direct gap, at Γ, is weak: its Kane energy 2|p|²/m is 0.26 eV, as a mean over polarisations. That is summed over the 2 transitions within about 0.03 eV of the lowest. The first transition at that point whose mean Kane energy is 1 eV or more lies 1.60 eV higher.", "Direct absorption that is under 1 per μm, but can still matter in a thick piece, begins at the least direct gap of 6.56 eV.", "Some polarisation reaches 1 per μm at 6.74 eV, and at 7.45 eV all of them do, a spread of 0.72 eV. The first polarisation lies at 60° from a and the last at 19° from a, 76° apart.", "Up to 14 eV, the mean ε₂, smoothed by 0.1 eV, has a peak of 2.3 at 11.7 eV."]}, "run_times": {"this_property": ["HSE06 single point with band energies (26 atoms, 18 k-points, bands at 6 k-points): 33 s on 16 vCPUs (Intel Xeon).", "r²SCAN single point with independent-particle optics (26 atoms, 60 k-points, 161 bands, k·p interpolation between the k-points): 60 s on 16 vCPUs (Intel Xeon).", "r²SCAN single point with independent-particle optics (26 atoms, 60 k-points, 1 k-point for the optics, 50 empty bands): 16 s on 16 vCPUs (Intel Xeon).", "Together these used 29 vCPU-minutes."]}}